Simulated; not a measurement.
{"formula": "KBr7", "space_group": "Cmcm", "property": "band gap", "method": {"name": "HSE06, without phonons or spin–orbit coupling, but for the values that name the coupling", "program": "dft", "known_error": "In our tests on 150 semiconductors to which it gave 1 to 4 eV, HSE06 missed the measured gap by 0.3 eV on average, and was up to about 1 eV too narrow in ionic ones."}, "notes": ["In our tests on 16 gaps under 4 eV, HSE06 with the coupling was 0.2 eV narrower than measured on average, and it can be 1 eV narrower in an ionic crystal.", "Coordinates of k are in the reciprocal axes of the conventional cell."], "caution": "The crystal's structure or ground state is in some doubt; see the notes after the results.", "values": {"band_gap_eV": 2.16, "gap_type": "indirect, but nearly direct", "valence_top_at": "zone-boundary point k = (0, 1, 0)", "conduction_bottom_at": "zone-boundary point k = (0, 0, 0.5)", "least_direct_gap_eV": 2.17, "least_direct_gap_at": "zone-boundary point k = (0, 1, 0)", "band_gap_with_spin_orbit_eV": 2.11}, "structure": {"cell": {"a": 6.211, "b": 8.39, "c": 21.206}, "sites": [["K", "4c", 0, 0.1807, 0.25], ["Br", "4c", 0, 0.567, 0.25], ["Br", "8f", 0, -0.0614, 0.6004], ["Br", "8f", 0, 0.177, 0.6629], ["Br", "8f", 0, 0.3635, 0.4948]], "relaxed_in": "r²SCAN+rVV10", "starting_structure": "a calculated one from the Open Quantum Materials Database"}, "ground_state": {"method": "r²SCAN+rVV10", "program": "dft", "energy_above_hull_meV_per_atom": 57, "band_gap_eV": 1.26, "magnetic_order": "none"}, "notes_on_the_results": {"notes": ["The gap with spin–orbit coupling is HSE06's, less the 0.05 eV that the coupling takes from the gap in r²SCAN on this structure.", "The remaining notes are on the crystal's structure and ground state.", "The crystal's relaxation moved far from the starting structure."]}, "run_times": {"this_property": ["HSE06 single point with band energies (16 atoms, 36 k-points, bands at 4 k-points): 17 s on 32 vCPUs (AMD EPYC).", "r²SCAN single point, 2 runs (16 atoms): 9 s (24 k-points) and 29 s (72 k-points) on 4 vCPUs (Intel Xeon).", "r²SCAN single point with band energies, 2 runs (16 atoms, 24 k-points): 13 s (bands at 54 k-points) and 13 s (bands at 26 k-points) on 16 vCPUs (Intel Xeon).", "r²SCAN+SOC single point with band energies (16 atoms, 24 k-points, with a search for the band edges over many further k-points): 23 s on 16 vCPUs (Intel Xeon).", "Together these used 25 vCPU-minutes.", "Of these, the runs added for a study of the band edges with spin–orbit coupling (methods run: r²SCAN, r²SCAN+SOC) used 16 vCPU-minutes.", "A calculation may also rest on runs that weren't added for it."]}}